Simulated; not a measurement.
{"formula": "C17H14O6S", "space_group": "P-1", "property": "Bader charges", "method": {"name": "r²SCAN+rVV10, with Bader's analysis of the density", "program": "our DFT code", "known_error": "In our tests on over 100 crystals, our DFT code's and VASP's mean charges of an element differed by 0.01 e in the median, and by about 0.3 e at most, in perchlorates, where our DFT code's match a calculation with all the electrons."}, "notes": ["Sites are numbered by element in the order of the structure's list, and are given only where an element's atoms differ by 0.05 e or more.", "A Bader charge is not an oxidation state: in a salt it's usually smaller, and in an alloy it also counts how the atoms share the space.", "Our own script averages the atoms' charges, and gives any maximum of the density on a bond between two like atoms of a non-metal or metalloid to those atoms.", "The remaining notes are on the crystal's structure and ground state.", "In a crystal of molecules, the gap in r²SCAN+rVV10 was typically 35 to 45% narrower than by G₀W₀ in our tests."], "structure": {"cell": {"a": 7.722, "b": 9.011, "c": 10.79, "alpha": 98.33, "beta": 93.27, "gamma": 92.82}, "sites": [["C", "2i", 0.0159, 0.2449, 0.0965], ["C", "2i", 0.0744, 0.5103, 0.8219], ["C", "2i", 0.0872, 0.5542, 0.155], ["C", "2i", 0.1117, 0.6652, 0.8542], ["C", "2i", 0.1399, 0.0599, 0.6809], ["C", "2i", 0.1775, 0.3098, 0.0772], ["C", "2i", 0.2002, 0.9625, 0.5701], ["C", "2i", 0.2129, 0.4653, 0.1046], ["C", "2i", 0.1946, 0.8106, 0.5637], ["C", "2i", 0.2739, 0.1829, 0.4601], ["C", "2i", 0.2672, 0.0283, 0.467], ["C", "2i", 0.2618, 0.713, 0.4628], ["C", "2i", 0.3349, 0.2382, 0.3568], ["C", "2i", 0.3245, 0.9315, 0.3655], ["C", "2i", 0.3554, 0.4728, 0.7495], ["C", "2i", 0.3896, 0.137, 0.2587], ["C", "2i", 0.3848, 0.9838, 0.26], ["H", "2i", 0.0116, 0.875, 0.9282], ["H", "2i", 0.0508, 0.141, 0.6527], ["H", "2i", 0.077, 0.993, 0.7437], ["H", "2i", 0.1105, 0.6749, 0.176], ["H", "2i", 0.1412, 0.7558, 0.637], ["H", "2i", 0.2385, 0.7162, 0.8432], ["H", "2i", 0.2294, 0.2607, 0.5363], ["H", "2i", 0.25, 0.1259, 0.7335], ["H", "2i", 0.3395, 0.3576, 0.3525], ["H", "2i", 0.3363, 0.5163, 0.085], ["H", "2i", 0.3471, 0.5448, 0.6765], ["H", "2i", 0.4163, 0.5349, 0.8365], ["H", "2i", 0.4301, 0.3767, 0.7187], ["H", "2i", 0.4276, 0.9068, 0.1827], ["O", "2i", 0.1863, 0.4134, 0.7708], ["O", "2i", 0.2747, 0.0457, 0.985], ["O", "2i", 0.2703, 0.5781, 0.4546], ["O", "2i", 0.3244, 0.7804, 0.365], ["O", "2i", 0.4618, 0.1948, 0.1589], ["O", "2i", 0.4605, 0.2706, 0.9569], ["S", "2i", 0.3432, 0.1959, 0.0293]], "relaxed_in": "r²SCAN+rVV10", "starting_structure": "a measured one from the Crystallography Open Database"}, "values": {"mean_charges_e": {"C": 0.19, "H": 0.08, "O": -1.25, "S": 3.19}, "charges_of_unlike_sites_e": {"C1": -0.01, "C2": 0.56, "C3": 0.03, "C4": -0.02, "C5": -0.01, "C6": -0.21, "C7": -0.01, "C8": 0.0, "C9": -0.02, "C10": -0.02, "C11": 0.01, "C12": 1.5, "C13": 0.0, "C14": 0.48, "C15": 0.43, "C16": 0.43, "C17": 0.03, "H1": 0.1, "H2": 0.04, "H3": 0.04, "H4": 0.08, "H5": 0.09, "H6": 0.1, "H7": 0.09, "H8": 0.06, "H9": 0.14, "H10": 0.1, "H11": 0.06, "H12": 0.05, "H13": 0.07, "H14": 0.14, "O1": -1.16, "O2": -1.37, "O3": -1.22, "O4": -1.16, "O5": -1.24, "O6": -1.38}, "mean_basin_volumes_Å3": {"C": 10.0, "H": 6.2, "O": 16.3, "S": 5.7}}, "ground_state": {"method": "r²SCAN+rVV10", "program": "our DFT code", "energy_above_hull_meV_per_atom": 247, "magnetic_order": "none"}, "notes_on_the_results": {"notes": ["The basins leave out 3% of the cell, where the density is under 0.001 electrons per bohr³.", "The remaining notes are on the crystal's structure and ground state.", "Its volume ends 7% smaller than in the measured structure from which it began. The calculation leaves out thermal and zero-point expansion."]}, "run_times": {"this_property": ["Our DFT code, r²SCAN+rVV10 single point with Bader charges (76 atoms, 60 k-points): 43 s on 16 vCPUs (AMD EPYC)."]}}